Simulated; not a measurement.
{"formula": "SnGe3O8", "space_group": "Immm", "property": "large polarons", "method": {"name": "r²SCAN, by Fröhlich's model and Feynman's solution of it, from the band masses, the Born charges and the vibrations at Γ", "program": "dft", "known_error": "In our tests on six simple semiconductors and halides, the electrons' coupling lay within 20% of the value that follows from measurements in five (listed by Devreese, arXiv:cond-mat/0004497) and was half of it in CuCl (whose measured phonon we took from memory), and holes, edges of d or f bands and compounds of Pb, Bi or Po weren't tested."}, "notes": ["Spin–orbit coupling is left out. Where the edge is made of the p, d or f levels of Sn, it can change a mass severalfold, and the other values change with the mass.", "Masses are in electron masses, at the polar phonons' energy from each band edge, and α is the Fröhlich coupling. The model leaves out short-range forces, which can trap a carrier whatever its α.", "The remaining notes are on the crystal's structure and ground state.", "The gap of an oxide of Zn, Cd, In or tetravalent Sn in r²SCAN is often half the real one."], "caution": "Some of these results are doubtful; see the notes after them.", "values": {"electron_frohlich_coupling": 1.17, "electron_polaron_binding_meV": 92, "electron_polaron_mass_m_e": 0.3, "hole_frohlich_coupling": 2.78, "hole_polaron_binding_meV": 225, "hole_polaron_mass_m_e": 2.6, "mean_longitudinal_polar_phonon_meV": 78}, "structure": {"cell": {"a": 5.914, "b": 6.322, "c": 6.424}, "sites": [["Sn", "2a", 0, 0, 0], ["Ge", "2b", 0, 0.5, 0.5], ["Ge", "4f", 0.2527, 0.5, 0], ["O", "4i", 0, 0, 0.3144], ["O", "4j", 0.5, 0, 0.3107], ["O", "8n", 0.2667, 0.1998, 0]], "relaxed_in": "r²SCAN", "starting_structure": "an ordered model of a disordered alloy, made by putting other elements into a structure from the Materials Project or the Crystallography Open Database and relaxing it with the learned potential PET-OMat"}, "ground_state": {"method": "r²SCAN", "program": "dft", "energy_above_hull_meV_per_atom": 42, "magnetic_order": "none"}, "notes_on_the_results": {"notes": ["ε∞ is 4.09 and ε₀ is 14.6, and 1/ε∞ − 1/ε₀, as a mean over directions, is 0.174. The longitudinal polar modes that screen most lie between 47 and 100 meV.", "Electrons, at Γ: the conductivity mass is 0.25, and α uses ⟨√m⟩² = 0.25. Summed over the polar modes, α is 1.17, and with a mean phonon of 78 meV the length √(ħ/2mω) is 14.1 Å. The polaron is bound by 92.1 meV, and its mass is 0.30.", "Holes, at Γ: the conductivity mass is 1.4, and α uses ⟨√m⟩² = 1.4. Summed over the polar modes, α is 2.78, and with a mean phonon of 78 meV the length √(ħ/2mω) is 5.8 Å. That is only a few atomic spacings, so the model's values are rough, and the carrier may well trap itself and hop. The polaron is bound by 225 meV, and its mass is 2.6."]}, "run_times": {"this_property": ["r²SCAN DFPT Γ-point phonons, permittivity and Born charges with their ground state (12 atoms, 5×5×5 k-mesh, 5×5×5 k-mesh for the density and further k-points of its own for the field's response): 95 s on 4 vCPUs (Intel Xeon 6975P-C).", "r²SCAN single point with band energies (12 atoms, 72 k-points, bands at 56 k-points): 10 s on 4 vCPUs (Intel Xeon).", "Together these used 7.0 vCPU-minutes."]}}